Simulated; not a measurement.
{"formula": "RhVSe4", "space_group": "Cm", "property": "one free layer's structure and bands, and the energy to peel it off the crystal", "method": {"name": "r²SCAN+rVV10, with HSE06 for the gap that is marked so", "program": "dft", "known_error": "In our tests its exfoliation energies lay within the wide scatter of measurements for three crystals and 35% under the one measurement for a fourth, the gaps of 11 monolayers were on average a fifth narrower than tunnelling spectra give on a substrate (which itself narrows them), and the ionisation energies of three dichalcogenides were within 0.15 eV of the usual values on a substrate, so that with the narrow gaps their affinities came out 0.4 to 0.6 eV too large, while wide-gap BN's ionisation energy was 1.5 eV too small. Those tests were all without HSE06."}, "notes": ["X lies along the layer's a, and Y along its b.", "Here k is in the reciprocal vectors of the layer's cell.", "The layer is polar, so its ionisation energies and affinities are for its lower face and then its upper one, by the heights in its structure.", "The layer's values leave out spin–orbit coupling.", "The shortest contact between the crystal's layers is Se–Se.", "The layer was relaxed with about 14 Å of vacuum between its images, keeping its symmetry, and wasn't tested for distortions or unstable vibrations. Its cell is converged to about 0.3% by its stress, with any steps made between relaxations in fixed cells.", "The space group and the ground state are the bulk crystal's, as are the sizes of the errors in the later notes, though their warnings about the method hold for the layer too."], "caution": "Some of these results are doubtful; see the notes after them.", "structure": {"free_layer": {"layer_group_in_its_standard_setting": "pm11", "cell": {"a": 3.457, "b": 5.794, "gamma": 90.0}, "columns": ["element", "x", "y", "height_Å"], "atoms": [["Rh", 0.0, 0.0689, 0.039], ["V", 0.5, 0.6651, -0.048], ["Se", 0.0, 0.7621, -1.681], ["Se", 0.5, 0.2705, -1.266], ["Se", 0.0, 0.4399, 1.308], ["Se", 0.5, 0.932, 1.681]], "relaxed_in": "r²SCAN+rVV10"}, "bulk_crystal": {"cell": {"a": 12.938, "b": 3.475, "c": 5.854, "beta": 112.71}, "sites": [["Rh", "2a", 0, 0, 0], ["V", "2a", 0.4925, 0, 0.5877], ["Se", "2a", 0.1032, 0, 0.4592], ["Se", "2a", 0.3919, 0, 0.1074], ["Se", "2a", 0.6364, 0, 0.9773], ["Se", "2a", 0.8568, 0, 0.5732]], "relaxed_in": "r²SCAN+rVV10", "starting_structure": "a guess, made by putting other elements into another crystal's structure, and relaxing or resizing it with learned potentials"}}, "values": {"exfoliation_energy_meV_per_Å2": 23.5, "exfoliation_energy_meV_per_atom": 80, "layer_band_gap_eV": 0.24, "layer_gap_is_direct": null, "layer_least_direct_gap_eV": 0.3, "layer_least_direct_gap_at": "Y", "layer_band_gap_hse06_eV": 0.81, "layer_ionisation_energy_eV": [5.51, 5.53], "layer_electron_affinity_eV": [5.28, 5.3], "layer_step_in_vacuum_level_eV": 0.02, "layer_magnetic_order": "none", "layer_thickness_between_outermost_nuclei_Å": 3.36, "layer_strain_when_freed_percent": {"least": -1.0, "greatest": -0.5}, "layer_spacing_in_the_crystal_Å": 5.97, "shortest_contact_between_layers_Å": 3.54}, "ground_state": {"method": "r²SCAN+rVV10", "program": "dft", "energy_above_hull_meV_per_atom": 23, "magnetic_order": "none"}, "notes_on_the_results": {"notes": ["The layer's gap comes out indirect, with its valence top at a point near k = (0.04, 0.02) and its conduction bottom at Y, but by under 0.1 eV, too little for the method to settle.", "In HSE06, by the DFT code, at the same positions and without spin–orbit coupling or a dipole correction, the layer's gap is 0.81 eV, direct or nearly so. The crystal's gap in HSE06 is 0.16 eV."]}, "run_times": {"this_property": ["r²SCAN+rVV10 single point, 10 runs (6 atoms): from 20 s (160 k-points, spin-polarised, cell with vacuum) to 60 s (1,760 k-points) on 16 vCPUs (AMD EPYC), summing to 6.9 min.", "r²SCAN+rVV10 single point, 2 runs (6 atoms, cell with vacuum): 13 s (54 k-points) and 22 s (160 k-points) on 4 vCPUs (AMD EPYC).", "r²SCAN+rVV10 relaxation in a fixed cell, 4 runs (6 atoms, 160 k-points, cell with vacuum): from 18 s (6 steps) to 24 s (7 steps) on 16 vCPUs (AMD EPYC), summing to 81 s.", "r²SCAN+rVV10 single point with band energies, 2 runs (6 atoms, 54 k-points, cell with vacuum): 11 s (bands at 62 k-points) and 13 s (bands at 114 k-points) on 16 vCPUs (AMD EPYC).", "r²SCAN+rVV10 single point with band energies (6 atoms, 54 k-points, bands at 39 k-points, cell with vacuum): 16 s on 4 vCPUs (AMD EPYC).", "HSE06 single point with band energies, 24 runs (6 atoms, 70 k-points): from 38 s to 49 s (both of those: bands at 12 k-points) on 32 vCPUs (AMD EPYC), summing to 18 min.", "HSE06 single point with band energies, 4 runs (6 atoms, 135 k-points): from 35 s (bands at 15 k-points) to 39 s (bands at 14 k-points) on 16 vCPUs (AMD EPYC), summing to 2.5 min.", "HSE06 single point (6 atoms, 70 k-points): 2.4 min on 32 vCPUs (AMD EPYC).", "HSE06 single point (6 atoms, 135 k-points): 61 s on 16 vCPUs (AMD EPYC).", "Together these used 14 vCPU-hours."]}}